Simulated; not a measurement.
{"formula": "Ag2AlF6", "space_group": "P2_1/c", "property": "surface energy and work function", "of": {"face": "(0 1 0)", "termination": "half a plane of F, with F at 0.39 Å, F at 0.80 Å, Ag at 0.91 Å, Al at 1.38 Å, Ag at 1.85 Å, F at 1.95 Å, F at 2.36 Å, 2 F at 2.77 Å and F at 3.18 Å beneath it as cut"}, "method": {"name": "r²SCAN on a slab", "program": "dft", "known_error": "In our r²SCAN tests on four faces of Fe and Ni, work functions were 0.25 to 1.0 eV too low, and Fe's mean surface energy matched measurement; other magnets' are untested."}, "notes": ["The slab was started in the crystal's magnetic order, and no other was tried at the face.", "The surface stress is rough: in our test on one face of a metal, it went from 0.8 to 1.9 N/m with the mesh and the thickness.", "The moments are sizes, for each element's outermost atoms, however deep those lie. Each is within a sphere whose radius is about 0.4 of its atom's shortest bond, so a change in that bond at the face changes the value by that alone.", "The cut leaves half of one plane on each side, and a face that ends in a whole plane can have very different values.", "The slab is bare and stoichiometric. A learned potential (PET-OMat) chose its cut and starting positions, from which r²SCAN relaxed it. A reconstruction may have been missed, and no other thickness was tried.", "The remaining notes are on the crystal's structure and ground state.", "Without a U, r²SCAN can turn an insulating oxide or halide with moments into a metal.", "r²SCAN can give a metal moments that are too large, or that the real one lacks, and can choose the wrong order."], "caution": "Some of these results are doubtful; see the notes after them.", "values": {"surface_energy_J_per_m2": 0.29, "work_function_eV": 7.37, "tensile_surface_stress_averaged_over_directions_N_per_m": -0.2, "outer_atoms_move_out_from_slab_middle_A": {"F": -0.21}, "moment_within_spheres_of_topmost_atoms_μB": {"Ag": 0.22}, "their_moment_within_spheres_in_the_crystal_μB": {"Ag": 0.33}}, "structure": {"cell": {"a": 5.518, "b": 5.588, "c": 9.699, "beta": 122.45}, "sites": [["Ag", "4e", 0.3162, 0.0843, 0.7884], ["Al", "2a", 0, 0, 0], ["F", "4e", 0.024, 0.1025, 0.1874], ["F", "4e", 0.2357, 0.7464, 0.6098], ["F", "4e", 0.3113, 0.1766, 0.053]], "relaxed_in": "r²SCAN", "starting_structure": "a calculated one from the Alexandria database", "slab": {"atoms": 36, "thickness_A": 11.2, "surface_cell": {"a": 5.52, "b": 8.19, "gamma": 92.2}}}, "ground_state": {"method": "r²SCAN", "program": "dft", "energy_above_hull_meV_per_atom": 42, "magnetic_order": "ferromagnetic", "kind_of_order_is_decided_in_this_method": false}, "notes_on_the_results": {"notes": ["The atoms of so soft a crystal can stay where the learned potential left them, with forces under the limit, so the outer atoms' moves are unsure.", "The cut breaks 8.9 Ag–F (2.22 to 2.44 Å) bonds per nm², besides 4.4 Ag–F (2.63 Å) contacts, for the two new faces together.", "The remaining notes are on the crystal's structure and ground state.", "The magnetic order is undecided, since the lowest states are too close to rank with confidence."]}, "run_times": {"this_property": ["The learned potential PET-OMat, first guess at the structure, which DFT may not use (18 atoms): 9 s on 4 vCPUs (Intel Xeon).", "The learned potential PET-OMat, screening and relaxations of candidate slabs, 3 runs (at most 96 atoms): from 64 s (1 face) to 7.8 min (16 faces) on 16 vCPUs, summing to 11 min.", "r²SCAN relaxation in a fixed cell, 3 runs (spin-polarised, cell with vacuum, 5 steps): from 70 s (36 atoms, 49 k-points) to 1.9 min (54 atoms, 28 k-points) on 16 vCPUs (AMD EPYC), summing to 4.6 min.", "r²SCAN single point, 6 runs (spin-polarised): from 43 s (18 atoms, 840 k-points) to 2.4 min (54 atoms, 60 k-points, cell with vacuum) on 16 vCPUs (AMD EPYC), summing to 9.7 min.", "Together these used 6.6 vCPU-hours.", "These runs were for 3 cuts of its faces together."]}}